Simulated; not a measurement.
{"formula": "Pd4Au5Zn", "space_group": "P4/mmm", "property": "Bader charges", "method": {"name": "r²SCAN, with Bader's analysis of the density", "program": "our DFT code", "known_error": "In our tests on over 100 crystals, our DFT code's and VASP's mean charges of an element differed by 0.01 e in the median, and by about 0.3 e at most, in perchlorates, where our DFT code's match a calculation with all the electrons."}, "notes": ["Sites are numbered by element in the order of the structure's list, and are given only where an element's atoms differ by 0.05 e or more.", "A Bader charge is not an oxidation state: in a salt it's usually smaller, and in an alloy it also counts how the atoms share the space.", "Our own script averages the atoms' charges, and gives any maximum of the density on a bond between two like atoms of a non-metal or metalloid to those atoms.", "Electrons between the atoms, as in an electride, count as an atom's unless the density has a maximum there.", "The values leave out spin–orbit coupling."], "structure": {"cell": {"a": 2.958, "c": 18.328}, "sites": [["Pd", "2g", 0, 0, 0.1017], ["Pd", "2g", 0, 0, 0.305], ["Au", "1c", 0.5, 0.5, 0], ["Au", "2h", 0.5, 0.5, 0.2031], ["Au", "2h", 0.5, 0.5, 0.4073], ["Zn", "1b", 0, 0, 0.5]], "relaxed_in": "r²SCAN", "starting_structure": "a calculated one from the Alexandria database"}, "values": {"mean_charges_e": {"Pd": 0.07, "Au": -0.19, "Zn": 0.66}, "charges_of_unlike_sites_e": {"Au1": -0.09, "Au2": -0.09, "Au3": -0.33}, "mean_basin_volumes_Å3": {"Pd": 15.2, "Au": 17.8, "Zn": 10.8}}, "ground_state": {"method": "r²SCAN", "program": "our DFT code", "energy_above_hull_meV_per_atom": 80, "magnetic_order": "none"}, "run_times": {"this_property": ["Our DFT code, r²SCAN single point with Bader charges (10 atoms, 576 k-points): 22 s on 4 vCPUs (AMD EPYC)."]}}